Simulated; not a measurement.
{"formula": "Nb2Fe3Zn", "space_group": "R-3m", "property": "magnetic ground state among collinear orders", "method": {"name": "r²SCAN", "program": "dft", "known_error": "On metals of V to Ni other than oxides and halides in our tests, it told rightly whether a magnet has a net moment or is an antiferromagnet in 82 of 96, made strong magnets' net moments 14% too large on average, and gave moments to 13 of 22 that have no magnetic order. Its competing phases and elements may have used any of our builds. Put on one zero, their energies agreed within 0.13 meV per atom in nine of ten, but about one magnetic run in fifty ended in another state."}, "notes": ["The moments are spins alone, and a site's is that within a sphere whose radius is about 0.4 of its atom's shortest bond.", "r²SCAN puts the magnetic metals Cr, Fe and Co too low in energy beside many of their compounds, so one that has been made can seem unstable, most of all where that element is among its competing phases.", "Plain r²SCAN's moments in the antiferromagnetic metals that we tested were about right where the measured ones are large, but 1 to 2 μB too high where those are about 2 μB or less. Plain r²SCAN also gives moments, small or large, to many metals that have no magnetic order."], "caution": "Some of these results are doubtful; see the notes after them.", "values": {"magnetic_order": "antiferromagnetic", "kind_of_order_is_decided_in_this_method": true, "net_moment_μB_per_formula_unit": 0.0, "site_moments_μB": {"Nb": [0.32, -0.32], "Fe": [2.39, -2.39]}, "list_of_orders": [{"order": "the ground state's order (spins opposed in none of the Fe–Fe pairs at 2.40 Å and all at 4.32 Å)", "energy_meV_per_magnetic_atom": -56}, {"order": "parallel spins on Fe with Nb opposed", "energy_meV_per_magnetic_atom": 0}, {"order": "spins opposed in 1/3 of the Fe–Fe pairs at 2.40 Å and 1/3 at 4.32 Å", "energy_meV_per_magnetic_atom": 49}, {"order": "spins opposed in 1/3 of the Fe–Fe pairs at 2.40 Å and 2/3 at 4.32 Å", "energy_meV_per_magnetic_atom": 63}]}, "structure": {"cell": {"a": 4.851, "c": 12.181}, "sites": [["Nb", "6c", 0, 0, 0.3747], ["Fe", "9d", 0.5, 0, 0.5], ["Zn", "3a", 0, 0, 0]], "relaxed_in": "r²SCAN", "starting_structure": "a calculated one from the Alexandria database"}, "ground_state": {"method": "r²SCAN", "program": "dft", "energy_above_hull_meV_per_atom": 31}, "notes_on_the_results": {"notes": ["By their coarse meshes of k-points, the list's energies can be several meV off.", "Spins are parallel out to 4.20 Å, and opposed in all of the Fe–Fe pairs at 4.29 Å and in none at 4.85 Å. The spins form alternating (001) layers, 4.1 Å apart.", "This is the lowest state found from 15 collinear starts. The list's distances and energies, per Fe, are from rougher runs with fewer k-points, on the structure relaxed from parallel spins. With the two compared states relaxed and with the full k-points, this state lies 66 meV per Fe below the state whose large Fe spins are parallel. The list leaves out further states, from +155 up."]}}